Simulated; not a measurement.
{"formula": "ZnFe2Cl8", "space_group": "C2/m", "property": "Bader charges", "method": {"name": "r²SCAN+U+rVV10 (U = 2.5 eV on Fe), with Bader's analysis of the density", "program": "our DFT code", "known_error": "In our tests on over 100 crystals, our DFT code's and VASP's mean charges of an element differed by 0.01 e in the median, and by about 0.3 e at most, in perchlorates, where our DFT code's match a calculation with all the electrons."}, "notes": ["Sites are numbered by element in the order of the structure's list, and are given only where an element's atoms differ by 0.05 e or more.", "A Bader charge is not an oxidation state: in a salt it's usually smaller, and in an alloy it also counts how the atoms share the space.", "Our own script averages the atoms' charges, and gives any maximum of the density on a bond between two like atoms of a non-metal or metalloid to those atoms.", "The remaining notes are on the crystal's structure and ground state.", "In our tests on five chlorides and bromides, the gap in r²SCAN with a U was up to 1.5 eV too narrow.", "r²SCAN+U+rVV10 can choose the wrong magnetic order, or give one to a crystal that really has none."], "caution": "The crystal's structure or ground state is in some doubt; see the notes after the results.", "values": {"mean_charges_e": {"Zn": 1.23, "Fe": 1.6, "Cl": -0.55}, "charges_of_unlike_sites_e": {"Cl1": -0.58, "Cl2": -0.52, "Cl3": -0.56}, "mean_basin_volumes_Å3": {"Zn": 10.3, "Fe": 11.1, "Cl": 30.5}}, "structure": {"cell": {"a": 12.719, "b": 7.35, "c": 5.948, "beta": 92.54}, "sites": [["Zn", "2a", 0, 0, 0], ["Fe", "4i", 0.1729, 0, 0.6196], ["Cl", "4i", 0.166, 0, 0.2454], ["Cl", "4i", 0.3359, 0, 0.7293], ["Cl", "8j", 0.0813, 0.2297, 0.7662]], "relaxed_in": "r²SCAN+U+rVV10 (U = 2.5 eV on Fe)", "starting_structure": "a calculated one from the Alexandria database"}, "ground_state": {"method": "r²SCAN+U+rVV10", "program": "our DFT code", "energy_above_hull_meV_per_atom": 72, "magnetic_order": "antiferromagnetic"}, "notes_on_the_results": {"notes": ["The remaining notes are on the crystal's structure and ground state.", "The crystal's relaxation moved far from the starting structure."]}, "run_times": {"this_property": ["Our DFT code, r²SCAN+U+rVV10 single point with Bader charges (11 atoms, 150 k-points, spin-polarised): 54 s on 16 vCPUs (Intel Xeon)."]}}